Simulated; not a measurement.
{"formula": "Cs2NaErCl6", "space_group": "Fm-3m", "property": "point defect", "of": {"defect": "Cs vacancy"}, "method": {"name": "HSE06 supercell at one k-point, with the atoms held where r²SCAN+rVV10 left them after a search in PBEsol, and corrected for its size", "program": "VASP 6.6.1, with our DFT code for the band gap and the permittivities, and pydefect 0.10.1 for the correction", "known_error": "This sort of defect wasn't checked systematically, but donors' levels deeper than 0.1 eV were 0.3 eV from measured ones on average, and anion vacancies' 0.5 eV; it binds localised holes less deeply than our study in r²SCAN, by up to 2 eV in the widest gaps."}, "notes": ["Charges from +1 to −1 were calculated, in a supercell of 50 atoms whose images lie 10.6 Å apart. There, at one mean-value k-point, away from Γ, VASP relaxed eight defect structures with PBEsol, and then, with r²SCAN+rVV10, the best at each charge that the defect held. A relaxation stops, often at its first step in the second functional, once it is predicted to gain under 4 meV more in the first or 8 meV in the second, and that gain is counted. One that runs out of steps may have up to 50 meV left. The size correction (after Kumagai and Oba) uses a static permittivity of 7.1.", "Only the nearest neighbours are listed, so longer bonds may be left out.", "The remaining notes are on the crystal's structure and ground state.", "Er is calculated as trivalent, with its 4f electrons held in the core, so their moment and levels are left out. Its PAW file is pslibrary's, regenerated with an added f projector that was set by agreement with VASP.", "The gap in r²SCAN+rVV10 is usually too narrow, but the 4f levels that are left out, above all Pr's and Tb's, can really lie inside a wide gap, and make the real one narrower still."], "caution": "Some of these results are doubtful; see the notes after them.", "values": {"host_band_gap_eV": 6.71, "stable_charges": null, "transition_levels": [{"charges": "+1/-1", "above_valence_band_eV": null, "below_conduction_band_eV": null}]}, "structure": {"cell": {"a": 10.59}, "sites": [["Cs", "8c", 0.25, 0.25, 0.25], ["Na", "4a", 0, 0, 0], ["Er", "4b", 0.5, 0.5, 0.5], ["Cl", "24e", 0.2555, 0, 0]], "relaxed_in": "r²SCAN+rVV10", "starting_structure": "a calculated one from the Materials Project"}, "ground_state": {"method": "r²SCAN+rVV10", "program": "our DFT code", "energy_above_hull_meV_per_atom": 0, "magnetic_order_without_4f_moments": "none"}, "notes_on_the_results": {"notes": ["VASP then ran HSE06 on three of the defect's structures and on the perfect cell, with the atoms held. Those are the states that were stable in r²SCAN or might become so, and the hybrid hasn't tested any other charge. The valence-band top is the perfect cell's highest level, moved by r²SCAN's step from its k-point to the true top, and the gap of 6.7 eV is HSE06's by our DFT code. The 4f electrons of Er are held in the core, so any band edge, level or trapping that they would bring is left out.", "As the Fermi level rises through the gap, the defect's charge seems to go from +1 to −1. (+1/−1) isn't settled: at a charge of 0, the study in r²SCAN, with self-interaction taken out, traps its hole, and the hybrid binds it less than that study does, and by under 0.6 eV if at all, on a structure from that study. Whatever that state's energy, the charges +1 and −1 cross 0.83 eV above the valence-band top and 5.88 eV below the conduction-band bottom, so the acceptor level is at least that deep. The charge of +1 may not be stable at all, since the state at a charge of 0 may lie lower.", "Counting from the valence-band top, the study from r²SCAN+rVV10's energies, in the same gap, has (0/−1) at 1.45 eV. That study's energy at a charge of 0 isn't plain r²SCAN's, whose self-interaction tends to spread a carrier. The trapped hole's energy is taken from its orbital, as calculated in the same structure without that carrier.", "At a charge of −1, its 12 nearest Cl (at first 3.74 Å away) move about 0.1 Å outwards. At a charge of +1, one Cl atom nearby moves 2.1 Å towards the site, and then has 2 Cl at 2.25 to 2.36 Å, while one other Cl atom moves 1.8 Å towards the site.", "With self-interaction taken out, the study in r²SCAN traps a hole 1.45 eV from the valence-band top, at a charge of 0. Methods can differ by half an eV or more on such a carrier, even on one structure.", "These further numbers aren't settled. A state at a charge of 0 isn't counted, since a carrier is bound less than in r²SCAN with its self-interaction taken out. If it is counted, then by HSE06's own states, at +1, 0 and −1, the metastable (0/−1) lies 0.53 eV above the valence-band top.", "No starting structure put a second hole into the first one's distortion, so a state with two may lie lower than any here, which would deepen its level or add one.", "The study in r²SCAN has these doubts, which the hybrid hasn't tested. With the Fermi level at the valence-band top, Na on Cs's site and a distant vacancy of Na together cost 0.7 eV less, so there this vacancy may turn into such a pair.", "HSE06 often makes so wide a gap too narrow, by a few tenths of an eV or, in the widest, by over 2 eV, so levels may lie further from one edge or both than is given, and one just inside the true gap may be missed."]}, "run_times": {"this_property": ["Our DFT code, r²SCAN single point, 2 runs (10 atoms): 7 s (3×3×3 k-mesh) and 7 s (5×5×5 k-mesh) on 4 vCPUs (AMD EPYC).", "Our DFT code, r²SCAN single point with band energies, 3 runs (10 atoms): from 7 s (3×3×3 k-mesh, bands at 2 k-points) to 10 s (3×3×3 k-mesh, bands at 20 k-points) on 4 vCPUs (AMD EPYC), summing to 26 s.", "Our DFT code, HSE06 single point (10 atoms, 16 k-points): 16 s on 16 vCPUs (AMD EPYC).", "Our DFT code, r²SCAN DFPT Γ-point phonons, permittivity and Born charges with their ground state (10 atoms, 3×3×3 k-mesh, 4×4×4 k-mesh for the field's response in a reduced basis, 10×10×10 k-mesh for the sum of the electric susceptibility): 4.0 min on 4 vCPUs (AMD EPYC).", "pydefect, finite-size charge corrections, 14 runs: 2 to 4 s each on 4 vCPUs, summing to 38 s.", "Its runs, timed or not, include those on the perfect crystal, and the semilocal search for the defect's structures."]}}